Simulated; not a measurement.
{"formula": "ErRh4B4", "space_group": "P4_2/nmc", "property": "optical response and colour of a metal", "method": {"name": "r²SCAN", "program": "our DFT code", "known_error": "In our tests on 21 metals, its reflectance near 633 nm missed the measured one by 4 percentage points in the median, but by 19 to 28 in copper, TiN and AuAl₂, and in an earlier test by 38 in VN."}, "notes": ["The spectrum is that of independent particles, without local fields or spin–orbit coupling. The free electrons' damping isn't calculated, but taken as 0.1 eV. The transitions between bands are smeared by 0.1 eV, and their lifetimes, which would smooth peaks and dips, are left out.", "A reflectance is a flat surface's at normal incidence, and the colour is that of its mirror reflection in daylight. They and ε are means over polarisations. The film is free-standing and has that mean ε, and the sunlight is AM1.5G. The sphere is far smaller than the wavelength, and a value for a range is a mean over photon energy. The dip is the lowest clear local minimum from 390 to 750 nm, and its place is only rough.", "The 4f electrons of Er are held in the core, so every transition from or to them is missing.", "The lowest plasmon is taken as the first energy at which ε₁ rises through zero with an ε₂ under 2, or under 5 if that zero is sharp. The strongest peak of energy loss can lie far higher. Over 8 eV ε₁ often grazes zero, so the plasmon can be many eV wide, and another zero could have counted. Its energy hasn't been tested against measurement.", "The remaining notes are on the crystal's structure and ground state.", "Er is calculated as trivalent, with its 4f electrons held in the core, so their moment and levels are left out. Its PAW file is pslibrary's, regenerated with an added f projector that was set by agreement with VASP."], "values": {"unscreened_plasma_energy_of_free_electrons_eV": 3.74, "least_unscreened_plasma_energy_over_polarisations_eV": 3.27, "polarisation_of_plasmon_and_onset": "across c", "lowest_plasmon_eV": 17.96, "interband_onset_eV": null, "reflectance_percent": {"450 nm": 53, "550 nm": 51, "633 nm": 54, "650 nm": 55}, "permittivity_at_633_nm": {"ε1": -0.55, "ε2": 20}, "dip_in_reflectance": {"wavelength_nm": 500, "reflectance_percent": 48}, "interband_ε2": {"0.5 eV": 52, "0.75 eV": 40, "1 eV": 24, "1.25 eV": 26, "1.5 eV": 27, "2 eV": 19, "3 eV": 16, "5 eV": 8.4}, "plasmonic_quality_−ε1/ε2_at_633_nm": 0.03, "colour_CIELAB": {"L*": 77, "a*": 3, "b*": -1, "C*": 3}, "sunlight_absorbed_by_an_opaque_piece_percent": 44, "daylight_through_a_10_nm_film_percent": 24, "width_of_hyperbolic_range_eV": 0.0, "absorption_of_a_small_sphere_in_water_um2_per_um3": {"400 to 700 nm": 14, "700 to 1350 nm": 5.2}, "mean_interband_ε2_from_800_to_2500_nm": 32}, "structure": {"origin_choice": 2, "cell": {"a": 5.296, "c": 7.388}, "sites": [["Er", "2a", 0.75, 0.25, 0.75], ["Rh", "8g", 0.25, 0.5016, 0.6038], ["B", "8g", 0.25, 0.0801, 0.899]], "relaxed_in": "r²SCAN", "starting_structure": "a measured one from the Crystallography Open Database"}, "ground_state": {"method": "r²SCAN", "program": "our DFT code", "energy_above_hull_meV_per_atom": 16, "magnetic_order_without_4f_moments": "none"}, "notes_on_the_results": {"notes": ["The free electrons' plasma energy is 3.74 eV (4.0 across c and 3.3 along c). The plasmon is given for light polarised across c, where the crystal conducts best. That polarisation's ε₁ first rises through zero at 1.22 eV, but with an ε₂ of 22 that is too damped to count as a plasmon. The lowest zero that is sharp, or has little loss, is the plasmon at 17.96 eV.", "For light polarised across c, the ε₂ of the transitions between bands is already over 1 at 0.3 eV, the lowest energy that is looked at, so no onset is given. A clear window, in which it stays under 1 just above the plasmon, is looked for only where the plasmon lies under 5 eV.", "At 633 nm, by axis, ε is 0.13 + 18i across c and −1.9 + 24i along c. Depending on the polarisation, it reflects 52% across c and 58% along c, a contrast of 6 points.", "The absorption of a small sphere of it in water has no strong, clear peak between 0.5 and 5 eV, but rises to 41 μm² per μm³ by 5 eV. The sphere's plasmon needs ε₁ near −3.5 and a small ε₂.", "From 0.89 eV to 1.21 eV, ε₁ is negative for one polarisation and positive for another, and that is the widest of several such stretches. But to count as hyperbolic it has to be larger in size than ε₂ in both, and no such range is 0.05 eV wide. Within that stretch it comes nearest at 1.01 eV, where ε is −8.5 + 25i across c and 8.8 + 27i along c."]}, "run_times": {"this_property": ["Our DFT code, r²SCAN single point with independent-particle optics (18 atoms, 256 k-points, 211 bands, k·p interpolation between the k-points): 2.6 min on 4 vCPUs (AMD EPYC)."]}}